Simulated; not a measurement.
{"formula": "MgAg2Zn6", "space_group": "Immm", "property": "electric field gradients and quadrupole couplings", "method": {"name": "r²SCAN", "program": "dft", "known_error": "In our tests on 74 crystals, 83 quadrupole couplings of various elements lay typically 10% from the measured ones, and within 25% four times in five, though small ones can be far off."}, "notes": ["The gradients are for atoms at rest. Vzz is the tensor's principal value of largest size. A coupling is the size of eQVzz/h, for the isotope's tabulated quadrupole moment Q (Stone, IAEA, INDC(NDS)-0833, 2021). A site's number counts its element's sites in the structure's order."], "caution": "Some of these results are doubtful; see the notes after them.", "values": {"sites": {"Mg": {"Vzz_1e21_V_per_m2": 0.54, "asymmetry": 0.1, "isotope": "25Mg", "quadrupole_coupling_size_MHz": 2.62, "highest_NQR_line_MHz": 0.784}, "Ag": {"Vzz_1e21_V_per_m2": null}, "Zn1": {"Vzz_1e21_V_per_m2": 4.07, "asymmetry": 0.14, "Vzz_axis": "along a", "isotope": "67Zn", "quadrupole_coupling_size_MHz": 12.0, "highest_NQR_line_MHz": 3.59}, "Zn2": {"Vzz_1e21_V_per_m2": 3.85, "asymmetry": 0.48, "Vzz_axis": "along a", "isotope": "67Zn", "quadrupole_coupling_size_MHz": 11.3, "highest_NQR_line_MHz": 3.27}}}, "structure": {"cell": {"a": 2.941, "b": 7.393, "c": 13.181}, "sites": [["Mg", "2a", 0, 0, 0], ["Ag", "4j", 0.5, 0, 0.3514], ["Zn", "4h", 0, 0.1732, 0.5], ["Zn", "8l", 0, 0.3232, 0.3266]], "relaxed_in": "r²SCAN", "starting_structure": "a calculated one from the Alexandria database"}, "ground_state": {"method": "r²SCAN", "program": "dft", "energy_above_hull_meV_per_atom": 64, "magnetic_order": "none"}, "notes_on_the_results": {"notes": ["In 10²¹ V/m², Vzz comes out as +0.43 (asymmetry 0.72) at Ag. That isn't given as a value, since it changes much with the k-points.", "At Mg, a coarser mesh of k-points may change the gradient by up to a quarter, or by 0.04 × 10²¹ V/m² where it is small."]}, "run_times": {"this_property": ["r²SCAN single point with electric field gradients, 2 runs (9 atoms): 14 s (1,536 k-points) and 25 s (3,136 k-points) on 16 vCPUs (AMD EPYC)."]}}